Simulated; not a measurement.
{"formula": "YbNi2F8", "space_group": "C2", "property": "orbital make-up of the electronic states", "method": {"name": "r²SCAN+U (U = 2.4 eV on Ni), with Löwdin's projections of the states", "program": "our DFT code", "known_error": "In our tests on eleven compounds of Cr to Ni, VASP's U, which acts on other orbitals than our DFT code's, gave the d states 1 to 9 points more of the valence edge, in one made the lowest empty state another band's, and moved the d states' centre up by up to 0.4 eV and the anion's p down by up to 0.6 in the five where those were compared, while another choice of orbitals often changes a share by 10 to 60% of itself."}, "notes": ["Our DFT code projects the states on free atoms' orbitals, made orthogonal by Löwdin's method, and our own script averages over energy, so counts and shares are approximate.", "A shell's centre is the mean energy of the middle 80% of its filled states, over all its element's atoms, and its marks are the means around their 10% and 90% points. Its count includes its share of the bonds, so a formally empty shell has one too.", "What a shell has below the lowest energy that is counted, as in the 2s bands of N, O and F, is left out, so its count can be short.", "Energies are from the valence-band top, and states are counted down to −12 eV. A shell may have gaps between its marks, so its centre is a mean and needn't be a level. Weight in a distant band can pull a mark far out, and the centre too.", "The U lowers the filled states of the shell that it acts on and raises the empty ones, so these figures depend on its size.", "The shares of the highest filled and the lowest empty state are means over any states that are degenerate with them. Those within 0.3 eV can differ, since a flatter band nearby can outweigh that state.", "The rest of the states lies in shells that aren't named, such as most elements' outer s, or in no orbital, as between the atoms. Most metals' empty p shells aren't projected on, so their neighbours' counts and shares take in part of that weight.", "The d shell of Yb is wide enough to take in part of the neighbours' states, so its weight in the filled states can be too high.", "These states are calculated without spin–orbit coupling, which would split Yb 4f, and could mix or swap the make-up of the band edges.", "The remaining notes are on the crystal's structure and ground state.", "r²SCAN binds trivalent Yb too weakly, by about 0.6 eV for each Yb atom beyond its usual error, and divalent YbCl₂ by 0.4, in our tests against measurement. It also puts Yb's filled 4f levels too high, which narrows the gap of a compound of divalent Yb or closes it.", "The ground state's two gaps alone don't show whether spin–orbit coupling has inverted the bands.", "Beside the open 4f shell of trivalent Ce, Eu or Yb, the gap in r²SCAN+U usually opens at the 4f levels, and was 4 to 8 times too narrow in our tests on five oxides.", "With spin–orbit coupling a gap in r²SCAN+U is usually too narrow, unless the bands are inverted, so it needn't be nearer the real one than the gap without.", "r²SCAN+U can choose the wrong magnetic order, or give one to a crystal that really has none."], "caution": "The crystal's structure or ground state is in some doubt; see the notes after the results.", "values": {"filled_shells": {"Yb 5d": {"electrons_per_atom": 0.9, "centre_eV": -3.72, "lower_mark_eV": -5.5, "upper_mark_eV": -1.6}, "Yb 4f": {"electrons_per_atom": 13.0, "centre_eV": -1.11, "lower_mark_eV": -2.4, "upper_mark_eV": -0.1}, "Ni 3d": {"electrons_per_atom": 8.0, "centre_eV": -2.8, "lower_mark_eV": -5.5, "upper_mark_eV": -0.5}, "F 2p": {"electrons_per_atom": 5.6, "centre_eV": -3.09, "lower_mark_eV": -5.3, "upper_mark_eV": -1.2}}, "shares_within_0.3_eV_of_the_valence_band_top_percent": {"Yb 4f": 63, "Ni 3d": 19, "F 2p": 17, "the rest": 1}, "shares_within_0.3_eV_of_the_conduction_band_bottom_percent": {"Ni 3d": 49, "F 2p": 46, "Yb 4f": 2, "Yb 5d": 1, "the rest": 2}, "shares_of_the_highest_filled_state_percent": {"Yb 4f": 80, "F 2p": 14, "Ni 3d": 5, "the rest": 1}, "shares_of_the_lowest_empty_state_percent": {"Ni 3d": 50, "F 2p": 45, "Yb 5d": 1, "Yb 4f": 1, "the rest": 3}}, "structure": {"cell": {"a": 6.76, "b": 10.831, "c": 4.674, "beta": 131.45}, "sites": [["Yb", "2a", 0, 0, 0], ["Ni", "2b", 0, 0.3008, 0.5], ["Ni", "2b", 0, 0.7115, 0.5], ["F", "4c", 0.1631, 0.1852, 0.4285], ["F", "4c", 0.1689, 0.4159, 0.4471], ["F", "4c", 0.1709, 0.8332, 0.9288], ["F", "4c", 0.1897, 0.5903, 0.9119]], "relaxed_in": "r²SCAN+U (U = 2.4 eV on Ni)", "starting_structure": "a calculated one from the Alexandria database"}, "ground_state": {"method": "r²SCAN+U", "program": "our DFT code", "energy_above_hull_meV_per_atom": 91, "magnetic_order": "antiferromagnetic"}, "notes_on_the_results": {"notes": ["The remaining notes are on the crystal's structure and ground state.", "Relaxing the crystal in its magnetic order failed or led to another order, so its structure is not its own minimum.", "The electrons with a U may settle in several states, and this is the lowest that a search found in this cell."]}, "run_times": {"this_property": ["Our DFT code, r²SCAN+U single point with density of states (22 atoms, 5×5×5 k-mesh, 900-point k-mesh for the density of states, spin-polarised): 9.4 min on 16 vCPUs (Intel Xeon)."]}}